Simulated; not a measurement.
{"formula": "Sr4Mg3F14", "space_group": "P-62m", "property": "Seebeck coefficient against doping and temperature", "of": {"carriers": "holes"}, "method": {"name": "Boltzmann equation at a constant relaxation time, on r²SCAN's bands with spin–orbit coupling", "program": "The DFT code and BoltzTraP2 26.3.1", "known_error": "In our only tests with gaps over 1 eV in r²SCAN, on three oxides and TiCoSb, whose gaps reach 2.2 eV, it fell short of all 14 measured coefficients, typically by a third."}, "notes": ["BoltzTraP2 interpolated the bands from 41 k-points that symmetry leaves distinct, and misses further points near the edges by about 2 meV.", "Each mass is that of one parabolic band with as many holes and the same conductivity or Seebeck coefficient.", "The values without an axis are for grains of all orientations side by side.", "While one sign of carrier conducts, the coefficient depends on how the relaxation time changes with energy, and not on its length. The second set of values has scattering in proportion to the density of states, which in doped crystals missed measurements by more, nearly always falling short, and sometimes had the wrong sign.", "Doping only moves the Fermi level in the static crystal's bands, which is crude at 10²¹ per cm³. Phonon drag and polarons are left out, and whether the crystal can be so doped or so heated isn't calculated.", "The remaining notes are on the crystal's structure and ground state.", "The gap of a halide in r²SCAN is typically 25 to 35% too narrow, by our tests."], "caution": "Some of these results are doubtful; see the notes after them.", "values": {"net_doping_per_cm3": [1e+18, 1e+19, 1e+20, 1e+21], "seebeck_coefficient_microvolt_per_K": {"300 K": [757, 559, 364, 185], "600 K": [859, 661, 463, 268], "900 K": [910, 712, 514, 317]}, "seebeck_coefficient_with_scattering_by_density_of_states_microvolt_per_K": {"300 K": [635, 437, 243, 74], "600 K": [772, 574, 376, 185], "900 K": [846, 648, 450, 256]}, "seebeck_coefficient_by_axis_microvolt_per_K": {"a": {"300 K": [755, 557, 362, 184], "600 K": [857, 659, 461, 266], "900 K": [907, 709, 511, 314]}, "c": {"300 K": [763, 565, 369, 188], "600 K": [862, 664, 466, 271], "900 K": [915, 717, 519, 322]}}, "conductivity_over_relaxation_time_1e18_per_ohm_m_s": {"300 K": [0.0022, 0.022, 0.21, 1.8], "600 K": [0.001, 0.01, 0.1, 0.97], "900 K": [0.00072, 0.0072, 0.072, 0.69]}, "conductivity_over_relaxation_time_by_axis_1e18_per_ohm_m_s": {"a": {"300 K": [0.0022, 0.022, 0.21, 1.7], "600 K": [0.001, 0.01, 0.1, 0.95], "900 K": [0.0007, 0.007, 0.069, 0.67]}, "c": {"300 K": [0.0022, 0.022, 0.22, 1.8], "600 K": [0.0011, 0.011, 0.11, 1.0], "900 K": [0.00076, 0.0076, 0.076, 0.74]}}, "fermi_level_below_the_valence_band_top_eV": {"300 K": [-0.16, -0.1, -0.04, 0.02], "600 K": [-0.41, -0.29, -0.17, -0.05], "900 K": [-0.67, -0.49, -0.32, -0.13]}, "conductivity_mass_in_electron_masses": {"300 K": [13, 13, 13, 16], "600 K": [27, 27, 27, 29], "900 K": [39, 39, 39, 41]}, "seebeck_mass_in_electron_masses": {"300 K": [7.7, 7.7, 7.9, 8.4], "600 K": [8.5, 8.5, 8.5, 8.5], "900 K": [8.4, 8.4, 8.4, 8.4]}, "highest_power_factor_over_relaxation_time_1e10_W_per_m_K2_s": {"300 K": 6.0, "600 K": 7.0, "900 K": 6.9}, "doping_at_that_power_factor_per_cm3": {"300 K": 1e+21, "600 K": 1e+21, "900 K": 1e+21}, "seebeck_coefficient_at_that_power_factor_microvolt_per_K": {"300 K": 185, "600 K": 268, "900 K": 317}, "gap_of_these_bands_eV": 7.89}, "structure": {"cell": {"a": 6.674, "c": 7.169}, "sites": [["Sr", "2c", "1/3", "2/3", 0], ["Sr", "2e", 0, 0, 0.2377], ["Mg", "3g", 0.4619, 0, 0.5], ["F", "2d", "1/3", "2/3", 0.5], ["F", "3f", 0.7345, 0, 0], ["F", "3g", 0.7571, 0, 0.5], ["F", "6i", 0.3928, 0, 0.2369]], "relaxed_in": "r²SCAN", "starting_structure": "a guess, made by putting other elements into another crystal's structure, and relaxing or resizing it with learned potentials"}, "ground_state": {"method": "r²SCAN", "program": "dft", "energy_above_hull_meV_per_atom": 25, "magnetic_order": "none"}, "notes_on_the_results": {"notes": ["The holes are so heavy that they may hop rather than move in bands, which the calculation assumes.", "The bands have a gap of 7.89 eV, against a gap of 7.92 eV without spin–orbit coupling.", "Within 0.3 eV of their top, the valence bands have maxima at Γ (one valley), at Γ (one valley, 0.05 eV lower), at M (3 valleys, 0.05 eV lower), at a point near k = (0.35, 0, 0) (6 valleys, 0.09 eV lower) and further off at other points. Here k is in the reciprocal axes of the conventional cell. Valleys with a barrier of under 15 meV between them count as one.", "The highest power factor is sought among the dopings of 10¹⁷ to 10²¹ per cm³ that give the coefficient the carriers' own sign, and leave the Fermi level within 0.5 eV of the gap. At 300, 600 and 900 K it is still rising at one of those limits."]}, "run_times": {"this_property": ["r²SCAN+SOC single point with band energies, 2 runs (21 atoms, 4×4×4 k-mesh): 49 s (bands at 28 k-points) and 58 s (bands at 37 k-points) on 16 vCPUs (Intel Xeon).", "BoltzTraP2, band interpolation and Boltzmann transport (21 atoms, 56 bands, 41 irreducible k-points): 17 s on 4 vCPUs (AMD EPYC).", "BoltzTraP2, band interpolation and search for valleys (21 atoms, 56 bands, 41 irreducible k-points): 3 s on 4 vCPUs (AMD EPYC).", "Together these used 30 vCPU-minutes."]}}